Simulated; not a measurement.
{"formula": "C9H6O3W", "space_group": "P2_1/m", "property": "Bader charges", "method": {"name": "r²SCAN+rVV10, with Bader's analysis of the density", "program": "our DFT code", "known_error": "In our tests on over 100 crystals, our DFT code's and VASP's mean charges of an element differed by 0.01 e in the median, and by about 0.3 e at most, in perchlorates, where our DFT code's match a calculation with all the electrons."}, "notes": ["Sites are numbered by element in the order of the structure's list, and are given only where an element's atoms differ by 0.05 e or more.", "A Bader charge is not an oxidation state: in a salt it's usually smaller, and in an alloy it also counts how the atoms share the space.", "Our own script averages the atoms' charges, and gives any maximum of the density on a bond between two like atoms of a non-metal or metalloid to those atoms.", "The values leave out spin–orbit coupling.", "The remaining notes are on the crystal's structure and ground state.", "In a crystal of molecules, the gap in r²SCAN+rVV10 was typically 35 to 45% narrower than by G₀W₀ in our tests."], "structure": {"cell": {"a": 5.887, "b": 10.88, "c": 6.633, "beta": 99.57}, "sites": [["W", "2e", 0.1691, 0.25, 0.4793], ["H", "4f", 0.0957, 0.0203, 0.7468], ["H", "4f", 0.2659, 0.6355, 0.3818], ["H", "4f", 0.4564, 0.136, 0.8805], ["C", "2e", 0.9343, 0.25, 0.2345], ["C", "4f", 0.109, 0.6846, 0.3237], ["C", "4f", 0.0943, 0.1198, 0.7495], ["C", "4f", 0.2999, 0.1855, 0.824], ["C", "4f", 0.3408, 0.1286, 0.3491], ["O", "2e", 0.7833, 0.25, 0.0972], ["O", "4f", 0.4455, 0.0563, 0.2728]], "relaxed_in": "r²SCAN+rVV10", "starting_structure": "a measured one from the Crystallography Open Database"}, "values": {"mean_charges_e": {"W": 1.48, "H": 0.12, "C": 0.16, "O": -1.23}, "charges_of_unlike_sites_e": {"C1": 0.76, "C2": -0.13, "C3": -0.13, "C4": -0.13, "C5": 0.75}, "mean_basin_volumes_Å3": {"W": 15.1, "H": 5.8, "C": 10.9, "O": 18.9}}, "ground_state": {"method": "r²SCAN+rVV10", "program": "our DFT code", "energy_above_hull_meV_per_atom": 350, "magnetic_order": "none"}, "notes_on_the_results": {"notes": ["The basins leave out 2% of the cell, where the density is under 0.001 electrons per bohr³.", "The remaining notes are on the crystal's structure and ground state.", "Its volume ends 6% smaller than in the measured structure from which it began. The calculation leaves out thermal and zero-point expansion."]}, "run_times": {"this_property": ["Our DFT code, r²SCAN+rVV10 single point with Bader charges (38 atoms, 108 k-points): 30 s on 16 vCPUs (Intel Xeon)."]}}